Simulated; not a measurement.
{"formula": "Y4MnOSe6", "space_group": "P6_3mc", "property": "spontaneous polarisation and its reversal", "method": {"name": "r²SCAN, by the Berry phase along a path from a relaxed non-polar structure, at 0 K", "program": "The DFT code, with our own scripts for that structure, the path, the branch and the barrier", "known_error": "In our tests on 22 ferroelectric phases, the polarisation at 0 K was typically 28% from the one measured at finite temperature and usually too high, by half or more in all five with barriers under 5 meV per atom. At worst it was 6.6 times the measured one in SrBi₂Ta₂O₉ and 3.5 times in Sn₂P₂S₆, or 1.9 and 2.3 times other published values, which we took up only after seeing those misses. No measurement tests the barrier or the field."}, "notes": ["The polarisation by this route is the change from the reference, a non-polar structure halfway to the reversed crystal, on the one branch that the Berry phase follows over 8 points of a path from there to the crystal, which are interpolated and not relaxed. It is the charge that this route carries, and one that moves other atoms, or turns whole molecules, can give another size or the opposite sign.", "The reference was relaxed with its symmetry held, and is given with its own axes, origin and order of sites.", "The shifts of the crystal's sites run from the reference to the crystal, and are measured from the mean of the O atoms.", "The reference is the top of the path. Another route could be easier.", "The ideal field comes from the path's steepest slope of the energy against the polarisation, with the whole crystal turning over at once. Real crystals switch at far lower fields, by moving the walls between domains, if they don't break down first.", "Of six far references that were found, DFT was given only the two that a learned potential, PET-OMat, chose after relaxing each itself. No value here is the potential's.", "References were sought only in the cell of the crystal's magnetic order. An antipolar order that needs a larger cell wasn't tried, and could lie far lower, even below the crystal.", "Beside a near reference, a far one is taken for the top of the polar well only where a firm path with a low barrier leads to it.", "The remaining notes are on the crystal's structure and ground state.", "r²SCAN can choose the wrong magnetic order, or give one to a crystal that really has none."], "caution": "Some of these results are doubtful; see the notes after them.", "values": {"spontaneous_polarisation_μC_per_cm2": null, "switching_barrier_upper_bound_meV_per_atom": 177, "polar_well_depth_upper_bound_meV_per_atom": 177, "ideal_switching_field_upper_bound_MV_per_cm": 141, "polarisation_by_this_route_μC_per_cm2": 16.7, "its_components_along_the_axes_μC_per_cm2": {"c": -16.7}, "quanta_between_branches_μC_per_cm2": {"c": 20.9}, "shifts_along_the_polarisation_Å": {"Y1": -1.16, "Y2": -0.81, "Mn": -1.42, "O": 0.0, "Se1": -1.55, "Se2": -1.05}, "reference_band_gap_eV": 0.54, "reference_energy_above_the_crystal_meV_per_atom": 177, "reference_structure": {"space_group": "P6_3/mmc", "cell": {"a": 9.196, "c": 7.346}, "sites": [["Y", "2c", "1/3", "2/3", 0.25], ["Y", "6h", 0.7991, 0.5982, 0.25], ["Mn", "2a", 0, 0, 0], ["O", "2d", "1/3", "2/3", 0.75], ["Se", "6g", 0.5, 0, 0], ["Se", "6h", 0.1292, 0.2584, 0.25]]}}, "structure": {"cell": {"a": 9.405, "c": 6.833}, "sites": [["Y", "2b", "1/3", "2/3", 0], ["Y", "6c", 0.2026, 0.7974, 0.4498], ["Mn", "2a", 0, 0, 0.2888], ["O", "2b", "1/3", "2/3", 0.3309], ["Se", "6c", 0.1291, 0.8709, 0.0579], ["Se", "6c", 0.4664, 0.5336, 0.7351]], "relaxed_in": "r²SCAN", "starting_structure": "a guess, made by putting other elements into another crystal's structure, and relaxing or resizing it with learned potentials"}, "ground_state": {"method": "r²SCAN", "program": "dft", "energy_above_hull_meV_per_atom": 62, "magnetic_order": "antiferromagnetic"}, "notes_on_the_results": {"notes": ["The polarisation is given as this route's and not as the crystal's, since the route carries so little charge for its barrier that a field is unlikely to drive it.", "The path has a gap at every point that was calculated.", "The search went on to far references, which take a large shear, or a shift of over 1.2 Å for some atom or 0.56 Å as a root mean square. Their paths' values are printed only for comparison, since a real crystal may well not switch by so long a route.", "A far one, in space group C2/c, lies 211 meV per atom above the crystal. Its unrelaxed path's barrier is 211 meV per atom, and it carries 58.5 μC/cm².", "A far one, in space group P-1, lies 76.0 meV per atom above the crystal. Its unrelaxed path's barrier is 357 meV per atom, and it carries 58.5 μC/cm².", "The remaining notes are on the crystal's structure and ground state.", "Without a U, the gap in r²SCAN of a compound with moments on an open d shell can be several times too narrow."]}, "run_times": {"this_property": ["r²SCAN relaxation, 6 runs (48 atoms, spin-polarised): from 37 s (10 k-points, 2 steps) to 3.1 min (12 k-points, 14 steps) on 16 vCPUs (AMD EPYC), summing to 8.7 min.", "r²SCAN single point, 3 runs (48 atoms, spin-polarised): from 82 s (40 k-points) to 1.7 min (36 k-points) on 16 vCPUs (AMD EPYC), summing to 4.5 min.", "r²SCAN single point with band energies, 7 runs (48 atoms, spin-polarised): from 77 s (40 k-points, bands at 8 k-points) to 4.7 min (36 k-points, bands at 68 k-points) on 16 vCPUs (AMD EPYC), summing to 22 min.", "r²SCAN single point with Berry-phase polarisation, 40 runs (48 atoms, 24 k-points, spin-polarised): 47 s to 1.7 min each on 16 vCPUs (AMD EPYC), summing to 50 min.", "The learned potential PET-OMat, screening of polarisation-switching paths (48 atoms, 6 paths): 50 s on 4 vCPUs (Intel Xeon).", "Together these used 23 vCPU-hours."]}}